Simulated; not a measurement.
{"formula": "Ba5Bi2OSe", "space_group": "P4/mmm", "property": "spin–orbit splittings at the band edges", "method": {"name": "r²SCAN with spin–orbit coupling", "program": "dft", "known_error": "In our tests on 11 semiconductors with no atom heavier than tellurium, r²SCAN's split-off energies were typically 5% under the measured ones (in Carrier and Wei, arXiv:cond-mat/0403409), while its gaps are usually too narrow, and its spin splittings have had only one test against measurement (Sakano et al., arXiv:1205.3005)."}, "notes": ["The bands, and so the gap, were made self-consistent with spin–orbit coupling, with no atom moved.", "The crystal has an inversion, which with time reversal keeps every level twofold, so no band's spins are split.", "The remaining notes are on the crystal's structure and ground state.", "The ground state's two gaps alone don't show whether spin–orbit coupling has inverted the bands.", "Without spin–orbit coupling, the gap in r²SCAN+rVV10 of a compound of Pb, Bi or Po can be far wider than the real one, as it is in PbTe and Bi₂Te₃.", "With spin–orbit coupling a gap in r²SCAN+rVV10 is usually too narrow, unless the bands are inverted, so it needn't be nearer the real one than the gap without."], "caution": "Some of these results are doubtful; see the notes after them.", "values": {"r²SCAN_gap_without_the_coupling_eV": 0.8, "r²SCAN_gap_with_the_coupling_eV": 0.28, "valence_top_at": "Γ", "conduction_bottom_at": "Γ", "valence_spin_splitting_meV": 0, "valence_spin_splitting_coefficient_α_eV_Å": 0, "conduction_spin_splitting_meV": 0, "conduction_spin_splitting_coefficient_α_eV_Å": 0}, "structure": {"cell": {"a": 5.183, "c": 12.556}, "sites": [["Ba", "1a", 0, 0, 0], ["Ba", "2e", 0, 0.5, 0.5], ["Ba", "2h", 0.5, 0.5, 0.2504], ["Bi", "2g", 0, 0, 0.2909], ["O", "1d", 0.5, 0.5, 0.5], ["Se", "1c", 0.5, 0.5, 0]], "relaxed_in": "r²SCAN+rVV10", "starting_structure": "a calculated one from the Alexandria database"}, "ground_state": {"method": "r²SCAN+rVV10", "program": "dft", "energy_above_hull_meV_per_atom": 53, "magnetic_order": "none"}, "notes_on_the_results": {"notes": ["In so narrow a gap the coupling may have inverted the bands, which this calculation doesn't check.", "Without the coupling, neither edge is a threefold level that lies clear of the other bands, so no split-off energy is given."]}, "run_times": {"this_property": ["r²SCAN single point, 2 runs (9 atoms): 12 s (32 k-points) and 20 s (100 k-points) on 4 vCPUs (Intel Xeon).", "r²SCAN single point with band energies, 2 runs (9 atoms, 72 k-points): 21 s (bands at 3 k-points) and 39 s (bands at 63 k-points) on 4 vCPUs (Intel Xeon).", "r²SCAN+SOC single point with band energies (9 atoms, 64 k-points, with a search for the band edges over many further k-points): 37 s on 16 vCPUs (Intel Xeon).", "Together these used 16 vCPU-minutes."]}}